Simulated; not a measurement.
{"formula": "Au6ZnGe", "space_group": "I4/mmm", "property": "Mössbauer parameters", "of": {"nucleus": "197Au"}, "method": {"name": "r²SCAN", "program": "dft", "known_error": "Those of linear gold(I) were 11 to 38% too small, and those of square-planar gold(III) up to 1.9 mm/s off, most of all where the measured one is near zero."}, "notes": ["Spin–orbit coupling is left out, which can move the gradients at and beside Au. In our tests it moved some heavy elements' by next to nothing, and Bi's in Bi₂Se₃ by over half."], "caution": "Some of these results are doubtful; see the notes after them.", "structure": {"cell": {"a": 4.968, "c": 11.334}, "sites": [["Au", "4e", 0, 0, 0.2434], ["Au", "8g", 0, 0.5, 0.1222], ["Zn", "2a", 0, 0, 0], ["Ge", "2b", 0, 0, 0.5]], "relaxed_in": "r²SCAN", "starting_structure": "a calculated one from the Alexandria database"}, "values": {"sites": {"Au1": {"isomer_shift_mm_per_s": null, "quadrupole_splitting_mm_per_s": 0.13, "Vzz_1e21_V_per_m2": 1.21, "asymmetry": 0, "Vzz_axis": "along c (along its bonds to Ge and Zn)"}, "Au2": {"isomer_shift_mm_per_s": null, "quadrupole_splitting_mm_per_s": -1.66, "Vzz_1e21_V_per_m2": -15.3, "asymmetry": 0.39, "Vzz_axis": "along c (towards a neighbouring Au)"}}}, "ground_state": {"method": "r²SCAN", "program": "dft", "energy_above_hull_meV_per_atom": 86, "magnetic_order": "none"}, "notes_on_the_results": {"notes": ["The parameters are for atoms at rest. Velocities are for the γ ray of 77.3 keV. The splitting has the sign of eQVzz, for the ground level's tabulated quadrupole moment Q of +547 mb (Stone, IAEA, INDC(NDS)-0833, 2021). A site's number counts its element's sites in the structure's order.", "At Au1 the isomer shift comes out as +0.02 mm/s.", "At Au1, a coarser mesh of k-points changes the quadrupole splitting by 0.01 mm/s.", "At Au2 the isomer shift comes out as +1.00 mm/s.", "By Löwdin's projections in the DFT code, Au1's d orbitals hold 9.77 electrons, and dxy + dx²−y² − (dxz + dyz)/2 − dz² is +0.02, with z along the axis of Vzz; Au2's d orbitals hold 9.73 electrons, and dxy + dx²−y² − (dxz + dyz)/2 − dz² is +0.01, with z along the axis of Vzz. These counts move charge from anions to cations, so they compare only between sites with like neighbours, and to about 0.03 electron. A positive imbalance makes Vzz more positive, but uneven p orbitals, which aren't counted, often outweigh it.", "The isomer shift is against a source in Pt, from the density at the nucleus by a straight line that is fitted to the measured shifts of 12 sites. It misses those by nearly a fifth of their range, so the shift isn't given as a value.", "The remaining notes are on the crystal's structure and ground state.", "The crystal's relaxation began in space group Fmmm with 8 atoms in the primitive cell, and ended within 0.03 Å of the higher symmetry of space group I4/mmm."]}, "run_times": {"this_property": ["r²SCAN single point with electric field gradients (8 atoms, 2,880 k-points): 2.3 min on 4 vCPUs (Intel Xeon).", "r²SCAN single point with electric field gradients on a coarser k-mesh as a check (8 atoms, 1,440 k-points): 52 s on 4 vCPUs (Intel Xeon).", "r²SCAN single point (8 atoms, 600 k-points): 31 s on 4 vCPUs (AMD EPYC).", "Together these used 15 vCPU-minutes."]}}